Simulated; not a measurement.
{"formula": "Fe4OF6", "space_group": "C2/c", "property": "a calculation that gave no result", "of": {"calculation": "magnetocrystalline anisotropy", "settings": {"functional": "r2SCAN", "self-consistent": false}}, "method": {"name": "magnetocrystalline anisotropy, for the crystal as relaxed in r²SCAN+U (U = 2.5 eV on Fe)", "program": "dft"}, "notes": ["The remaining notes are on the crystal's structure and ground state.", "In our tests on five chlorides and bromides, the gap in r²SCAN with a U was up to 1.5 eV too narrow. We have tested no fluoride, whose gap may be several eV too narrow.", "r²SCAN+U can choose the wrong magnetic order, or give one to a crystal that really has none."], "caution": "The crystal's structure or ground state is in some doubt; see the notes after the results.", "structure": {"cell": {"a": 9.873, "b": 10.068, "c": 5.113, "beta": 88.44}, "sites": [["Fe", "8f", 0.1138, 0.1407, 0.0307], ["Fe", "8f", 0.1283, 0.3819, 0.4437], ["O", "4e", 0, 0.255, 0.25], ["F", "4e", 0, 0.5441, 0.25], ["F", "4e", 0, 0.9651, 0.25], ["F", "8f", 0.2104, 0.2705, 0.7465], ["F", "8f", 0.2379, 0.4681, 0.1289]], "relaxed_in": "r²SCAN+U (U = 2.5 eV on Fe)", "starting_structure": "a calculated one from the Materials Project"}, "ground_state": {"method": "r²SCAN+U", "program": "dft", "energy_above_hull_meV_per_atom": 36, "magnetic_order": "antiferromagnetic"}, "notes_on_the_results": {"notes": ["The anisotropy is not settled, since the spins' response to spin–orbit coupling comes out unstable. An unstable response may be the method's fault, or the calculated collinear order may be no minimum.", "The remaining notes are on the crystal's structure and ground state.", "The lowest calculated mixture of competing phases rests on the fitted energy of Fe, with which that metal's compounds are usually off by 0.1 eV for each of its atoms, and seldom by over 0.3. Alloys and other metal-rich compounds of Fe are left out in r²SCAN+U, and one of them might lower the mixture."]}, "run_times": {"this_calculation": ["r²SCAN single point with force-theorem magnetic anisotropy, stopped by an error, 3 runs (22 atoms, 48 k-points, spin-polarised): 87 s to 2.5 min each on 16 vCPUs (AMD EPYC), summing to 5.5 min."]}}